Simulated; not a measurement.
{"formula": "MgPd5", "space_group": "C2/m", "property": "Bader charges", "method": {"name": "r²SCAN, with Bader's analysis of the density", "program": "our DFT code", "known_error": "In our tests on over 100 crystals, our DFT code's and VASP's mean charges of an element differed by 0.01 e in the median, and by about 0.3 e at most, in perchlorates, where our DFT code's match a calculation with all the electrons."}, "notes": ["Sites are numbered by element in the order of the structure's list, and are given only where an element's atoms differ by 0.05 e or more.", "A Bader charge is not an oxidation state: in a salt it's usually smaller, and in an alloy it also counts how the atoms share the space.", "Our own script averages the atoms' charges, and gives any maximum of the density on a bond between two like atoms of a non-metal or metalloid to those atoms.", "Electrons between the atoms, as in an electride, count as an atom's unless the density has a maximum there."], "values": {"mean_charges_e": {"Mg": 1.62, "Pd": -0.32}, "charges_of_unlike_sites_e": {"Pd1": -0.27, "Pd2": -0.39, "Pd3": -0.28}, "mean_basin_volumes_Å3": {"Mg": 5.3, "Pd": 17.0}}, "structure": {"cell": {"a": 4.802, "b": 8.344, "c": 4.802, "beta": 109.91}, "sites": [["Mg", "2a", 0, 0, 0], ["Pd", "2d", 0, 0.5, 0.5], ["Pd", "4g", 0, 0.3344, 0], ["Pd", "4h", 0, 0.1673, 0.5]], "relaxed_in": "r²SCAN", "starting_structure": "a calculated one from the Alexandria database"}, "ground_state": {"method": "r²SCAN", "program": "our DFT code", "energy_above_hull_meV_per_atom": 2, "magnetic_order": "none"}, "run_times": {"this_property": ["Our DFT code, r²SCAN single point with Bader charges (6 atoms, 972 k-points): 35 s on 4 vCPUs (AMD EPYC)."]}}